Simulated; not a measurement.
{"formula": "Sc2H2Br3Cl", "space_group": "P3m1", "property": "effective masses", "method": {"name": "r²SCAN+rVV10 without spin–orbit coupling or phonons, as the bare bands' conductivity masses, averaged over each edge's carriers at 300 K", "program": "The DFT code and BoltzTraP2 26.3.1", "known_error": "In our tests against HSE06 with spin–orbit coupling, r²SCAN's mean masses were 8% off for the electrons of 12 semiconductors and 13% off for the holes of nine, which were mostly too light."}, "notes": ["A carrier's mass is the harmonic mean over directions.", "The distance to the next band is the least at one k-point, among the states within 0.1 eV of the edge.", "Coordinates of k are in the reciprocal axes of the conventional cell.", "The remaining notes are on the crystal's structure and ground state.", "The gap of a halide in r²SCAN+rVV10 is typically 25 to 35% too narrow, by our tests."], "values": {"electron_mass_mₑ": 2.7, "electron_masses_by_direction_mₑ": {"in the ab plane": 3.7, "along c": 1.8}, "electron_density_of_states_mass_mₑ": 8.0, "effective_density_of_conduction_states_at_300_K_per_cm3": 5.6e+20, "conduction_bottom_at": "near k = (0.11, 0.11, 0)", "distance_to_the_next_conduction_band_eV": 0.0, "hole_mass_mₑ": 1.4, "hole_masses_by_direction_mₑ": {"in the ab plane": 1.8, "along c": 0.93}, "hole_density_of_states_mass_mₑ": 2.1, "effective_density_of_valence_states_at_300_K_per_cm3": 7.6e+19, "valence_top_at": "Γ", "distance_to_the_next_valence_band_eV": 0.37}, "structure": {"cell": {"a": 3.557, "c": 13.596}, "sites": [["Sc", "1a", 0, 0, 0], ["Sc", "1a", 0, 0, 0.4884], ["H", "1b", "1/3", "2/3", 0.4906], ["H", "1c", "2/3", "1/3", 0.9998], ["Br", "1b", "1/3", "2/3", 0.1354], ["Br", "1b", "1/3", "2/3", 0.8642], ["Br", "1c", "2/3", "1/3", 0.6248], ["Cl", "1c", "2/3", "1/3", 0.3663]], "relaxed_in": "r²SCAN+rVV10", "starting_structure": "a calculated one from the Open Quantum Materials Database"}, "ground_state": {"method": "r²SCAN+rVV10", "program": "dft", "energy_above_hull_meV_per_atom": 3, "magnetic_order": "none"}, "run_times": {"this_property": ["r²SCAN+rVV10 single point with band energies, 2 runs (8 atoms, 98 k-points): 7 s (bands at 2 k-points) and 12 s (bands at 50 k-points) on 4 vCPUs (Intel Xeon).", "r²SCAN+rVV10 single point with band energies, 4 runs (8 atoms, 98 k-points): from 4 s (bands at 181 k-points) to 12 s (bands at 320 k-points) on 16 vCPUs, summing to 37 s.", "BoltzTraP2, band interpolation and Boltzmann transport (8 atoms, 7 bands, 453 irreducible k-points): 6 s on 4 vCPUs (Intel Xeon).", "Together these used 12 vCPU-minutes."]}}